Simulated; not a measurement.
{"formula": "Ti3Ru2Pd", "space_group": "P4/mmm", "property": "Mössbauer parameters", "of": {"nucleus": "99Ru"}, "method": {"name": "r²SCAN", "program": "dft", "known_error": "In our tests its isomer shifts missed 11 measured ones by 0.06 mm/s on average, of a range of 1.9."}, "notes": ["The parameters are for atoms at rest. Velocities are for the γ ray of 89.4 keV. The coupling is eQVzz, for the excited level's tabulated quadrupole moment Q of +231 mb (Stone, IAEA, INDC(NDS)-0833, 2021).", "The isomer shift is against Ru metal, from the density at the nucleus by a straight line that is fitted to the measured shifts of 11 sites. Four of those are complex ions, which we calculated in salts of our own choice. We haven't compared this nucleus's calculated couplings with measured ones."], "structure": {"cell": {"a": 3.08, "c": 9.371}, "sites": [["Ti", "1a", 0, 0, 0], ["Ti", "2g", 0, 0, 0.3232], ["Ru", "2h", 0.5, 0.5, 0.1648], ["Pd", "1d", 0.5, 0.5, 0.5]], "relaxed_in": "r²SCAN", "starting_structure": "a calculated one from the Alexandria database"}, "values": {"sites": {"Ru": {"isomer_shift_mm_per_s": 0.05, "quadrupole_coupling_mm_per_s": 0.11, "Vzz_1e21_V_per_m2": 1.37, "asymmetry": 0, "Vzz_axis": "along c"}}}, "ground_state": {"method": "r²SCAN", "program": "dft", "energy_above_hull_meV_per_atom": 48, "magnetic_order": "none"}, "notes_on_the_results": {"notes": ["By Löwdin's projections, Ru's d orbitals hold 7.44 electrons, and dxy + dx²−y² − (dxz + dyz)/2 − dz² is −0.04, with z along the axis of Vzz. These counts move charge from anions to cations, so they compare only between sites with like neighbours, and to about 0.03 electron. A positive imbalance makes Vzz more positive, but uneven p orbitals, which aren't counted, often outweigh it."]}, "run_times": {"this_property": ["r²SCAN single point with electric field gradients (6 atoms, 4,332 k-points): 12 s on 16 vCPUs (AMD EPYC).", "r²SCAN single point with electric field gradients (6 atoms, 2,250 k-points): 21 s on 4 vCPUs (AMD EPYC).", "r²SCAN single point (6 atoms, 972 k-points): 15 s on 4 vCPUs (AMD EPYC).", "Together these used 5.6 vCPU-minutes."]}}